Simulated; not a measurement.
{"formula": "BaZn2Si2O7", "space_group": "Cmcm", "property": "spontaneous polarisation and its reversal", "method": {"name": "the symmetry of the structure as r²SCAN relaxed it, within 0.03 Å", "program": "dft", "known_error": "A shallow polar well can be lost in this method, as that of SbSI, a real ferroelectric, was in our tests."}, "notes": ["The remaining notes are on the crystal's structure and ground state.", "The gap in r²SCAN is typically 20 to 30% too narrow, by our tests."], "structure": {"cell": {"a": 12.96, "b": 7.838, "c": 6.625}, "sites": [["Ba", "4c", 0, 0.2335, 0.25], ["Zn", "8e", 0.2747, 0, 0], ["Si", "8g", 0.1187, 0.7962, 0.25], ["O", "4c", 0, 0.8811, 0.25], ["O", "8g", 0.1929, 0.9663, 0.25], ["O", "16h", 0.1317, 0.3104, 0.5445]], "relaxed_in": "r²SCAN", "starting_structure": "a calculated one from the Materials Project"}, "values": {"spontaneous_polarisation_μC_per_cm2": 0}, "ground_state": {"method": "r²SCAN", "program": "dft", "energy_above_hull_meV_per_atom": 0, "magnetic_order": "none"}, "notes_on_the_results": {"notes": ["The polar starting structure relaxes into one that isn't polar, and so has nothing to reverse.", "The remaining notes are on the crystal's structure and ground state.", "The crystal's relaxation began in space group Cmc2_1 with 24 atoms in the primitive cell, and ended within 0.03 Å of the higher symmetry of space group Cmcm."]}}